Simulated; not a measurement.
{"material": "PbZrO₃/SrSnO₃ on SrSnO₃(001)", "family": "junctions of perovskite oxides", "design": {"substrate": "SrSnO3", "face": "001", "first": "PbZrO3", "second": "SrSnO3"}, "junction": "PbZrO₃/SrSnO₃ on SrSnO₃(001)", "structure": "perovskite", "substrate": "SrSnO₃", "face": "(001)", "method": {"program": "dft", "version": "0.2.0 for most permittivities and relaxations of superlattices", "settings": "PAW at 520 eV. Each layer is relaxed in r²SCAN as a strained bulk crystal. Its band edges are those of a dielectric-dependent hybrid, which is PBE0 with its share of exact exchange set once to the inverse of the layer's electronic permittivity in r²SCAN. r²SCAN adds the shifts from a finer k-mesh and from spin–orbit coupling. The potentials at the atoms of an r²SCAN superlattice line up the two layers, whose middles are held while the interfaces relax, and the barriers are the mean of its two interfaces'."}, "check_against_measurements": {"summary": "The barrier for holes was compared with five measured junctions (Schafranek et al., 2011; Treske et al., 2015; Baniecki et al., 2017; Kim et al., 2019; Hoffmann et al., 2026), which are too few for a verdict. Two of the five are photoemission values that their authors think 0.3 and 0.4 eV too small, and two more junctions were left out since laboratories disagree. Its mean error was 0.58 eV in a value, more than the measured values' mean size of 0.34 eV, and 0.43 eV in a change between two junctions, which beats predicting no change (0.73 eV) only through one of the five. Two barriers calculated as 1.1 eV were measured as 0.16 and 0.30 eV, and one calculated as −0.54 eV as 0.15 eV. HSE06, which hadn't been chosen beforehand, did better on the same five, with 0.37 eV in a value and 0.16 eV in a change. The barrier for electrons did worse than predicting no change, with a mean error of 1.2 eV on six junctions, whose values were derived from valence offsets and gaps, or from tunnelling fits that their authors call underestimates (Kim et al., 2017 and 2019; Cho et al., 2021). Alloys and the gaps are unchecked.", "properties": {"barrier for holes": {"bar": "missed, with too few cases, an error in a change of 0.43 eV, against a bar of 0.35 and 0.73 for predicting no change, and an error in a value of 0.58 eV, against a bar of 0.17", "least_change_taken_as_resolved": "0.75 eV"}}, "failed": {"barrier for electrons": "an error in a change of 0.83 eV, against a bar of 0.13 and 0.27 for predicting no change"}}, "warnings": "An alloy is one small ordered cell, the interfaces are undoped, and the atoms don't vibrate. Whether a layer could be grown, or would relax its strain, separate or take another structure, is untested. Each bulk layer keeps a centre of inversion, so a ferroelectric is calculated unpolarised. The superlattice's free planes can polarise. In five junctions with a titanate, barring their moves in the plane changed the r²SCAN line-up by up to 0.05 eV. Relaxed in the DFT code's r²SCAN, eleven alloys' lattice constants lay from 0.1% below to 0.8% above the interpolated ones, so an alloy's strains can be out by that much. Two B cations in equal amounts are in rock-salt order, whose gap may be far from a random alloy's. The layers share an AO plane at one interface and a BO₂ plane at the other, and the barriers are the mean of the two. Those planes leave no charge even where the cations' valences differ, so any electron gas is left out.", "definitions": "The barrier for electrons is the second layer's conduction edge less the first's, and that for holes is the first's valence edge less the second's. Of the four methods, the last is the result, and the only one that the check against measurements speaks of. The substrate only sets the lattice in the plane. Strain is positive under tension, against a lattice that in an alloy is interpolated linearly between calculated ones.", "barriers_from_the_first_layer_into_the_second_eV": {"r²SCAN": {"electrons": -1.092, "holes": 0.661}, "HSE06": {"electrons": -1.121, "holes": 1.04}, "dielectric-dependent hybrid": {"electrons": -0.913, "holes": 1.439}, "that hybrid with spin–orbit coupling": {"electrons": -0.545, "holes": 1.434}}, "calculated_alignment": "staggered (type II)", "layers": [{"material": "PbZrO₃", "is_an_ordered_model_of_an_alloy": false, "strains_along_the_cell_vectors_in_the_plane_percent": [-2.1, -2.1], "principal_strains_in_the_plane_percent": [-2.1, -2.1], "strain_along_the_growth_percent": 2.01, "mean_bonds_A": {"Zr–O": 2.096}, "mean_B_O_B_angles_degrees": {"in the plane": 154.2, "across the plane": 161.2}, "electronic_permittivity_r2scan": 5.95, "share_of_exact_exchange": 0.168, "orbitals_of_the_edges_r2scan": {"valence": {"O 2p": 0.755, "Pb 6s": 0.236}, "conduction": {"O 2s": 0.145, "O 2p": 0.088, "Zr 4s": 0.011, "Zr 5s": 0.011, "Zr 4d": 0.055, "Pb 6p": 0.688}}, "gap_eV": {"r²SCAN": 3.062, "HSE06": 3.624, "dielectric-dependent hybrid": 3.75, "that hybrid with spin–orbit coupling": 3.392}, "structure_before_relaxing_A": {"symbols": ["O", "O", "O", "O", "O", "O", "O", "O", "O", "O", "O", "O", "Zr", "Zr", "Zr", "Zr", "Pb", "Pb", "Pb", "Pb"], "cell": [[5.723, 0.0, 0.0], [0.0, 5.723, 0.0], [0.0, 0.0, 8.373152]], "positions": [[1.287675, 1.573825, -0.209341], [4.149175, 1.287675, 0.209341], [1.573825, 4.435325, -0.209341], [4.435325, 4.149175, 0.209341], [0.286133, 0.0, 2.093288], [2.575367, 2.8615, 2.093288], [1.287675, 1.573825, 4.395917], [4.149175, 1.287675, 3.977235], [1.573825, 4.435325, 4.395917], [4.435325, 4.149175, 3.977235], [-0.286133, 0.0, 6.279864], [3.147633, 2.8615, 6.279864], [0.0, 0.0, 0.0], [2.8615, 2.8615, 0.0], [0.0, 0.0, 4.186576], [2.8615, 2.8615, 4.186576], [2.8615, 0.0, 2.093288], [0.0, 2.8615, 2.093288], [2.8615, 0.0, 6.279864], [0.0, 2.8615, 6.279864]]}, "structure_after_relaxing_A": {"symbols": ["O", "O", "O", "O", "O", "O", "O", "O", "O", "O", "O", "O", "Zr", "Zr", "Zr", "Zr", "Pb", "Pb", "Pb", "Pb"], "cell": [[5.723, 0.0, 0.0], [0.0, 5.723, 0.0], [0.0, 0.0, 8.432776]], "positions": [[1.149236, 1.710509, 8.192827], [4.010736, 1.150991, 0.239949], [1.712264, 4.572009, 8.192827], [4.573764, 4.012491, 0.239949], [0.344603, 0.050355, 2.108194], [2.516897, 2.911855, 2.108194], [1.149236, 1.710509, 4.456337], [4.010736, 1.150991, 3.976439], [1.712264, 4.572009, 4.456337], [4.573764, 4.012491, 3.976439], [5.378397, -0.050355, 6.324582], [3.206103, 2.811145, 6.324582], [0.0, -0.0, 0.0], [2.8615, 2.8615, 0.0], [0.0, -0.0, 4.216388], [2.8615, 2.8615, 4.216388], [2.846385, -0.102291, 2.108194], [0.015115, 2.759209, 2.108194], [2.876615, 0.102291, 6.324582], [-0.015115, 2.963791, 6.324582]]}}, {"material": "SrSnO₃", "is_an_ordered_model_of_an_alloy": false, "strains_along_the_cell_vectors_in_the_plane_percent": [0.0, 0.0], "principal_strains_in_the_plane_percent": [0.0, 0.0], "strain_along_the_growth_percent": -0.06, "mean_bonds_A": {"Sn–O": 2.06}, "mean_B_O_B_angles_degrees": {"in the plane": 158.3, "across the plane": 158.1}, "electronic_permittivity_r2scan": 3.98, "share_of_exact_exchange": 0.251, "orbitals_of_the_edges_r2scan": {"valence": {"O 2p": 0.992, "Sr 4p": 0.006}, "conduction": {"O 2s": 0.236, "O 2p": 0.208, "Sn 5s": 0.456, "Sr 4s": 0.007, "Sr 5s": 0.092}}, "gap_eV": {"r²SCAN": 2.631, "HSE06": 3.542, "dielectric-dependent hybrid": 4.276, "that hybrid with spin–orbit coupling": 4.281}, "structure_before_relaxing_A": {"symbols": ["O", "O", "O", "O", "O", "O", "O", "O", "O", "O", "O", "O", "Sn", "Sn", "Sn", "Sn", "Sr", "Sr", "Sr", "Sr"], "cell": [[5.723, 0.0, 0.0], [0.0, 5.723, 0.0], [0.0, 0.0, 8.094]], "positions": [[1.287675, 1.573825, -0.202339], [4.149175, 1.287675, 0.202339], [1.573825, 4.435325, -0.202339], [4.435325, 4.149175, 0.202339], [0.286166, 0.0, 2.0235], [2.575334, 2.8615, 2.0235], [1.287675, 1.573825, 4.249339], [4.149175, 1.287675, 3.844661], [1.573825, 4.435325, 4.249339], [4.435325, 4.149175, 3.844661], [-0.286166, 0.0, 6.0705], [3.147666, 2.8615, 6.0705], [0.0, 0.0, 0.0], [2.8615, 2.8615, 0.0], [0.0, 0.0, 4.047], [2.8615, 2.8615, 4.047], [2.8615, 0.0, 2.0235], [0.0, 2.8615, 2.0235], [2.8615, 0.0, 6.0705], [0.0, 2.8615, 6.0705]]}, "structure_after_relaxing_A": {"symbols": ["O", "O", "O", "O", "O", "O", "O", "O", "O", "O", "O", "O", "Sn", "Sn", "Sn", "Sn", "Sr", "Sr", "Sr", "Sr"], "cell": [[5.723, 0.0, 0.0], [0.0, 5.723, 0.0], [0.0, 0.0, 8.089537]], "positions": [[1.243903, 1.615774, 7.803698], [4.105403, 1.245726, 0.285839], [1.617597, 4.477274, 7.803698], [4.479097, 4.107226, 0.285839], [0.38416, 0.076092, 2.022384], [2.47734, 2.937592, 2.022384], [1.243903, 1.615774, 4.330608], [4.105403, 1.245726, 3.758929], [1.617597, 4.477274, 4.330608], [4.479097, 4.107226, 3.758929], [5.33884, -0.076092, 6.067153], [3.24566, 2.785408, 6.067153], [0.0, 0.0, -0.0], [2.8615, 2.8615, -0.0], [-0.0, 0.0, 4.044769], [2.8615, 2.8615, 4.044769], [2.892675, -0.151391, 2.022384], [-0.031175, 2.710109, 2.022384], [2.830325, 0.151391, 6.067153], [0.031175, 3.012891, 6.067153]]}}], "superlattice": {"thicknesses_A": {"PbZrO₃": 23.2, "SrSnO₃": 26.3}, "atoms_held": [1, 3, 6, 8, 11, 14, 17, 20, 23, 26, 29, 31, 34, 36, 39, 42, 45, 48, 51, 53, 56, 59, 63, 66, 70, 73, 76, 79, 82, 85, 89, 92, 95, 98, 102, 105, 108, 111, 115, 118], "structure_before_relaxing_A": {"symbols": ["O", "O", "O", "O", "O", "O", "O", "O", "O", "O", "O", "O", "O", "O", "O", "O", "O", "O", "O", "O", "O", "O", "O", "O", "O", "O", "O", "O", "O", "O", "O", "O", "O", "Zr", "Zr", "Zr", "Zr", "Zr", "Zr", "Zr", "Zr", "Zr", "Zr", "Zr", "Pb", "Pb", "Pb", "Pb", "Pb", "Pb", "Pb", "Pb", "Pb", "Pb", "Pb", "O", "O", "O", "O", "O", "O", "O", "O", "O", "O", "O", "O", "O", "O", "O", "O", "O", "O", "O", "O", "O", "O", "O", "O", "O", "O", "O", "O", "O", "O", "O", "O", "O", "O", "O", "O", "O", "O", "O", "Sn", "Sn", "Sn", "Sn", "Sn", "Sn", "Sn", "Sn", "Sn", "Sn", "Sn", "Sn", "Sn", "Sr", "Sr", "Sr", "Sr", "Sr", "Sr", "Sr", "Sr", "Sr", "Sr", "Sr", "Sr", "Sr"], "cell": [[5.723, 0.0, 0.0], [0.0, 5.723, 0.0], [0.0, 0.0, 49.481129]], "positions": [[1.149236, 1.710509, 49.24118], [1.149236, 1.710509, 8.192827], [1.149236, 1.710509, 16.625603], [4.010736, 1.150991, 8.672725], [4.010736, 1.150991, 17.105501], [1.712264, 4.572009, 49.24118], [1.712264, 4.572009, 8.192827], [1.712264, 4.572009, 16.625603], [4.573764, 4.012491, 8.672725], [4.573764, 4.012491, 17.105501], [0.344603, 0.050355, 2.108194], [0.344603, 0.050355, 10.54097], [0.344603, 0.050355, 18.973746], [2.516897, 2.911855, 2.108194], [2.516897, 2.911855, 10.54097], [2.516897, 2.911855, 18.973746], [1.149236, 1.710509, 4.456337], [1.149236, 1.710509, 12.889113], [1.149236, 1.710509, 21.321889], [4.010736, 1.150991, 3.976439], [4.010736, 1.150991, 12.409215], [4.010736, 1.150991, 20.841991], [1.712264, 4.572009, 4.456337], [1.712264, 4.572009, 12.889113], [1.712264, 4.572009, 21.321889], [4.573764, 4.012491, 3.976439], [4.573764, 4.012491, 12.409215], [4.573764, 4.012491, 20.841991], [5.378397, 5.672645, 6.324582], [5.378397, 5.672645, 14.757358], [3.206103, 2.811145, 6.324582], [3.206103, 2.811145, 14.757358], [3.206103, 2.811145, 23.190134], [0.0, 0.0, 0.0], [0.0, 0.0, 8.432776], [0.0, 0.0, 16.865552], [2.8615, 2.8615, 8.432776], [2.8615, 2.8615, 16.865552], [0.0, 0.0, 4.216388], [0.0, 0.0, 12.649164], [0.0, 0.0, 21.08194], [2.8615, 2.8615, 4.216388], [2.8615, 2.8615, 12.649164], [2.8615, 2.8615, 21.08194], [2.846385, 5.620709, 2.108194], [2.846385, 5.620709, 10.54097], [2.846385, 5.620709, 18.973746], [0.015115, 2.759209, 2.108194], [0.015115, 2.759209, 10.54097], [0.015115, 2.759209, 18.973746], [2.876615, 0.102291, 6.324582], [2.876615, 0.102291, 14.757358], [5.707885, 2.963791, 6.324582], [5.707885, 2.963791, 14.757358], [5.707885, 2.963791, 23.190134], [1.243903, 1.615774, 24.926679], [1.243903, 1.615774, 33.016216], [1.243903, 1.615774, 41.105753], [4.105403, 1.245726, 25.498357], [4.105403, 1.245726, 33.587894], [4.105403, 1.245726, 41.677431], [4.105403, 1.245726, 0.285839], [1.617597, 4.477274, 24.926679], [1.617597, 4.477274, 33.016216], [1.617597, 4.477274, 41.105753], [4.479097, 4.107226, 25.498357], [4.479097, 4.107226, 33.587894], [4.479097, 4.107226, 41.677431], [4.479097, 4.107226, 0.285839], [0.38416, 0.076092, 27.234902], [0.38416, 0.076092, 35.324439], [0.38416, 0.076092, 43.413976], [2.47734, 2.937592, 27.234902], [2.47734, 2.937592, 35.324439], [2.47734, 2.937592, 43.413976], [1.243903, 1.615774, 29.543126], [1.243903, 1.615774, 37.632663], [1.243903, 1.615774, 45.7222], [4.105403, 1.245726, 28.971447], [4.105403, 1.245726, 37.060984], [4.105403, 1.245726, 45.150521], [1.617597, 4.477274, 29.543126], [1.617597, 4.477274, 37.632663], [1.617597, 4.477274, 45.7222], [4.479097, 4.107226, 28.971447], [4.479097, 4.107226, 37.060984], [4.479097, 4.107226, 45.150521], [5.33884, 5.646908, 23.190134], [5.33884, 5.646908, 31.279671], [5.33884, 5.646908, 39.369208], [5.33884, 5.646908, 47.458745], [3.24566, 2.785408, 31.279671], [3.24566, 2.785408, 39.369208], [3.24566, 2.785408, 47.458745], [0.0, -0.0, 25.212518], [0.0, -0.0, 33.302055], [0.0, -0.0, 41.391592], [2.8615, 2.8615, 25.212518], [2.8615, 2.8615, 33.302055], [2.8615, 2.8615, 41.391592], [2.8615, 2.8615, -0.0], [0.0, -0.0, 29.257287], [0.0, -0.0, 37.346824], [0.0, -0.0, 45.436361], [2.8615, 2.8615, 29.257287], [2.8615, 2.8615, 37.346824], [2.8615, 2.8615, 45.436361], [2.892675, 5.571609, 27.234902], [2.892675, 5.571609, 35.324439], [2.892675, 5.571609, 43.413976], [5.691825, 2.710109, 27.234902], [5.691825, 2.710109, 35.324439], [5.691825, 2.710109, 43.413976], [2.830325, 0.151391, 23.190134], [2.830325, 0.151391, 31.279671], [2.830325, 0.151391, 39.369208], [2.830325, 0.151391, 47.458745], [0.031175, 3.012891, 31.279671], [0.031175, 3.012891, 39.369208], [0.031175, 3.012891, 47.458745]]}, "structure_after_relaxing_A": {"symbols": ["O", "O", "O", "O", "O", "O", "O", "O", "O", "O", "O", "O", "O", "O", "O", "O", "O", "O", "O", "O", "O", "O", "O", "O", "O", "O", "O", "O", "O", "O", "O", "O", "O", "Zr", "Zr", "Zr", "Zr", "Zr", "Zr", "Zr", "Zr", "Zr", "Zr", "Zr", "Pb", "Pb", "Pb", "Pb", "Pb", "Pb", "Pb", "Pb", "Pb", "Pb", "Pb", "O", "O", "O", "O", "O", "O", "O", "O", "O", "O", "O", "O", "O", "O", "O", "O", "O", "O", "O", "O", "O", "O", "O", "O", "O", "O", "O", "O", "O", "O", "O", "O", "O", "O", "O", "O", "O", "O", "O", "Sn", "Sn", "Sn", "Sn", "Sn", "Sn", "Sn", "Sn", "Sn", "Sn", "Sn", "Sn", "Sn", "Sr", "Sr", "Sr", "Sr", "Sr", "Sr", "Sr", "Sr", "Sr", "Sr", "Sr", "Sr", "Sr"], "cell": [[5.723, 0.0, 0.0], [0.0, 5.723, 0.0], [0.0, 0.0, 49.481129]], "positions": [[1.254323, 1.628425, 49.219311], [1.149236, 1.710509, 8.192827], [1.149051, 1.712036, 16.626939], [4.010736, 1.150991, 8.672725], [4.00934, 1.151983, 17.101596], [1.629763, 4.470007, 49.22565], [1.712264, 4.572009, 8.192827], [1.708521, 4.570838, 16.623522], [4.573764, 4.012491, 8.672725], [4.578969, 4.009161, 17.109397], [0.345267, 0.043891, 2.128725], [0.344603, 0.050355, 10.54097], [0.340146, 0.062435, 18.976928], [2.511698, 2.902808, 2.104756], [2.516897, 2.911855, 10.54097], [2.520181, 2.880625, 18.973733], [1.139465, 1.728036, 4.452459], [1.149236, 1.710509, 12.889113], [1.18732, 1.673662, 21.354547], [4.004722, 1.150717, 3.972937], [4.010736, 1.150991, 12.409215], [3.995382, 1.134213, 20.886508], [1.719945, 4.584018, 4.456117], [1.712264, 4.572009, 12.889113], [1.716163, 4.572739, 21.333501], [4.577781, 4.013934, 3.975104], [4.573764, 4.012491, 12.409215], [4.580094, 4.004026, 20.821065], [5.380084, 5.681152, 6.326859], [5.378397, 5.672645, 14.757358], [3.202305, 2.816784, 6.318787], [3.206103, 2.811145, 14.757358], [3.19665, 2.799403, 23.171169], [0.0071, 0.012944, 0.032136], [0.0, 0.0, 8.432776], [-0.00087, 0.001285, 16.867758], [2.8615, 2.8615, 8.432776], [2.859742, 2.867425, 16.865791], [0.005204, 0.005918, 4.219739], [0.0, 0.0, 12.649164], [-0.006732, -0.007977, 21.089259], [2.856995, 2.865506, 4.208754], [2.8615, 2.8615, 12.649164], [2.861492, 2.881799, 21.077201], [2.862858, 5.642237, 2.102532], [2.846385, 5.620709, 10.54097], [2.846276, 5.666948, 18.995733], [-0.009026, 2.788653, 2.106484], [0.015115, 2.759209, 10.54097], [0.012603, 2.760356, 18.959095], [2.879361, 0.095615, 6.326631], [2.876615, 0.102291, 14.757358], [5.706303, 2.955736, 6.325665], [5.707885, 2.963791, 14.757358], [5.743191, 2.918986, 23.181881], [1.249664, 1.606665, 24.927641], [1.243903, 1.615774, 33.016216], [1.243398, 1.616044, 41.10603], [4.101949, 1.241048, 25.483674], [4.105403, 1.245726, 33.587894], [4.104974, 1.243493, 41.677867], [4.056403, 1.2253, 0.260113], [1.641952, 4.497567, 24.954254], [1.617597, 4.477274, 33.016216], [1.619003, 4.477318, 41.105343], [4.466471, 4.115818, 25.526772], [4.479097, 4.107226, 33.587894], [4.481247, 4.105131, 41.677512], [4.494356, 4.067824, 0.262604], [0.378322, 0.080863, 27.231036], [0.38416, 0.076092, 35.324439], [0.386275, 0.07486, 43.412808], [2.476457, 2.920029, 27.233001], [2.47734, 2.937592, 35.324439], [2.478684, 2.93894, 43.416256], [1.242046, 1.614178, 29.54306], [1.243903, 1.615774, 37.632663], [1.247545, 1.613283, 45.722702], [4.104064, 1.242706, 28.974736], [4.105403, 1.245726, 37.060984], [4.105466, 1.242814, 45.151473], [1.618317, 4.476661, 29.537068], [1.617597, 4.477274, 37.632663], [1.620685, 4.476089, 45.726707], [4.479402, 4.103244, 28.970462], [4.479097, 4.107226, 37.060984], [4.483509, 4.10232, 45.153346], [5.381895, 5.69646, 23.172764], [5.339529, 5.644041, 31.278912], [5.33884, 5.646908, 39.369208], [5.374371, 5.662959, 47.455014], [3.244045, 2.785989, 31.279097], [3.24566, 2.785408, 39.369208], [3.246823, 2.787413, 47.46564], [-0.006573, -0.016599, 25.20653], [0.0, 0.0, 33.302055], [0.000633, -0.000933, 41.391012], [2.866843, 2.865408, 25.210418], [2.8615, 2.8615, 33.302055], [2.861959, 2.860723, 41.393375], [2.855706, 2.868242, 0.033601], [-0.001184, -0.002513, 29.255517], [0.0, 0.0, 37.346824], [0.001559, -0.002554, 45.43258], [2.86071, 2.859149, 29.25621], [2.8615, 2.8615, 37.346824], [2.864975, 2.85948, 45.442825], [2.888261, 5.574757, 27.235994], [2.892675, 5.571609, 35.324439], [2.894016, 5.568789, 43.415163], [5.691177, 2.704079, 27.238214], [5.691825, 2.710109, 35.324439], [5.693679, 2.707684, 43.41395], [2.827572, 0.157716, 23.18747], [2.829855, 0.150296, 31.279276], [2.830325, 0.151391, 39.369208], [2.841857, 0.148748, 47.456352], [0.030159, 3.011649, 31.280225], [0.031175, 3.012891, 39.369208], [0.032822, 3.005657, 47.451029]]}}, "run_times": ["r²SCAN relaxation of a strained layer in the DFT code, 4 runs (20 atoms): 24 to 50 s each on 16 vCPUs (AMD EPYC, Intel Xeon).", "r²SCAN bands and permittivity of a strained layer in the DFT code, 2 runs (20 atoms): 54 to 63 s each on 16 vCPUs (AMD EPYC).", "r²SCAN, HSE06, dielectric-dependent hybrid and spin–orbit levels of a strained layer in the DFT code, 2 runs (20 atoms): 137 to 184 s each on 16 vCPUs (AMD EPYC, Intel Xeon).", "r²SCAN relaxation of the superlattice (120 atoms): 199 s on 16 vCPUs (AMD EPYC)."]}